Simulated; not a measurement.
{"formula": "Tl2BiScTe4", "space_group": "P2/m", "property": "spin–orbit splittings at the band edges", "method": {"name": "r²SCAN with spin–orbit coupling", "program": "dft", "known_error": "In our tests on 11 semiconductors with no atom heavier than tellurium, r²SCAN's split-off energies were typically 5% under the measured ones (in Carrier and Wei, arXiv:cond-mat/0403409), while its gaps are usually too narrow, and its spin splittings have had only one test against measurement (Sakano et al., arXiv:1205.3005)."}, "notes": ["The bands, and so the gap, were made self-consistent with spin–orbit coupling, with no atom moved.", "The remaining notes are on the crystal's structure and ground state.", "Without spin–orbit coupling, the gap in r²SCAN+rVV10 of a compound of Pb, Bi or Po can be far wider than the real one, as it is in PbTe and Bi₂Te₃.", "With spin–orbit coupling a gap in r²SCAN+rVV10 is usually too narrow, so it needn't be nearer the real one than the gap without."], "structure": {"cell": {"a": 7.632, "b": 4.368, "c": 8.323, "beta": 107.47}, "sites": [["Tl", "1a", 0, 0, 0], ["Tl", "1e", 0.5, 0.5, 0], ["Bi", "1f", 0, 0.5, 0.5], ["Sc", "1g", 0.5, 0, 0.5], ["Te", "2m", 0.2549, 0, 0.7171], ["Te", "2n", 0.2774, 0.5, 0.2913]], "relaxed_in": "r²SCAN+rVV10", "starting_structure": "a calculated one from the Alexandria database"}, "values": {"r²SCAN_gap_without_the_coupling_eV": 0.42, "r²SCAN_gap_with_the_coupling_eV": 0.0}, "ground_state": {"method": "r²SCAN+rVV10", "program": "dft", "energy_above_hull_meV_per_atom": 9, "magnetic_order": "none"}, "notes_on_the_results": {"notes": ["With the coupling any gap is under 0.05 eV in this functional, so there are no band edges to tell of.", "The remaining notes are on the crystal's structure and ground state.", "Spin–orbit coupling takes the ground state's density of states at the Fermi level from 0.00 to 0.03 per eV per atom."]}, "run_times": {"this_property": ["r²SCAN single point, 2 runs (8 atoms): 8 s (36 k-points) and 18 s (144 k-points) on 4 vCPUs (Intel Xeon).", "r²SCAN single point with band energies (8 atoms, 96 k-points, bands at 158 k-points): 9 s on 16 vCPUs (Intel Xeon).", "r²SCAN single point with band energies (8 atoms, 96 k-points, bands at 41 k-points): 23 s on 4 vCPUs (Intel Xeon).", "r²SCAN+SOC single point with band energies (8 atoms, 54 k-points, with a search for the band edges over many further k-points): 11 s on 16 vCPUs (Intel Xeon).", "Together these used 8.6 vCPU-minutes."]}}